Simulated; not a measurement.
{"formula": "CaMg6ZnO8", "space_group": "P4/mmm", "property": "refractive index and optical absorption", "method": {"name": "r²SCAN by independent particles, moved to HSE06's gap, without excitons, local fields, phonons or spin–orbit coupling", "program": "dft", "known_error": "In our tests on 54 crystals with direct gaps over 1.2 eV, it missed the refractive index measured below the gap by 3% on average, while Abbe numbers were about a quarter too high, and absorption near the edge was often only half the measured."}, "notes": ["The remaining notes are on the crystal's structure and ground state.", "The gap in r²SCAN is typically 20 to 30% too narrow, by our tests."], "structure": {"cell": {"a": 4.339, "c": 8.529}, "sites": [["Ca", "1a", 0, 0, 0], ["Mg", "1c", 0.5, 0.5, 0], ["Mg", "1d", 0.5, 0.5, 0.5], ["Mg", "4i", 0, 0.5, 0.2573], ["Zn", "1b", 0, 0, 0.5], ["O", "2e", 0, 0.5, 0.5], ["O", "2f", 0, 0.5, 0], ["O", "2g", 0, 0, 0.2635], ["O", "2h", 0.5, 0.5, 0.251]], "relaxed_in": "r²SCAN", "starting_structure": "a calculated one from the Alexandria database"}, "values": {"refractive_index_at_long_wavelengths": 1.76, "electronic_permittivity": 3.11, "refractive_index_at_589_nm": 1.78, "refractive_index_at_589_nm_by_polarisation": {"across c": 1.79, "along c": 1.78}, "birefringence_at_long_wavelengths": 0.011, "birefringence_at_589_nm": 0.012, "abbe_number": 53, "onset_of_direct_absorption_at_1_per_μm_eV": 5.57, "onset_above_band_gap_eV": 0.77, "onset_of_direct_absorption_at_10_per_μm_eV": 6.22, "direct_absorption_at_589_nm_per_μm": 0, "efficiency_of_an_ideal_solar_cell_0.5_μm_thick_by_direct_absorption_percent": 0.0}, "ground_state": {"method": "r²SCAN", "program": "dft", "energy_above_hull_meV_per_atom": 88, "magnetic_order": "none"}, "notes_on_the_results": {"notes": ["Every transition is moved up by 0.96 eV, which makes the least direct gap 5.47 eV, as in HSE06. The band gap in HSE06 is 4.80 eV, and without phonons nothing is absorbed between the two. The calculated cell is nearly 8 copies of a smaller one, whose bands it folds together, so the least direct gap here may be an indirect gap of that smaller cell.", "The transition across r²SCAN's least direct gap, at Γ in this cell's folded zone, is allowed: its Kane energy 2|p|²/m is 2.36 eV, as a mean over polarisations (3.5 across c and 0.00 along c). That is summed over the 2 transitions within about 0.03 eV of the lowest.", "Some polarisation reaches 1 per μm at 5.52 eV, and at 5.84 eV all of them do, a spread of 0.32 eV. By axis, it is first reached at 5.52 eV across c and 5.84 eV along c.", "Up to 12 eV, the mean ε₂, smoothed by 0.1 eV, has a peak of 5.1 at 10.1 eV.", "The onsets share the error of HSE06's gap. In our tests on crystals other than halides to which it gave 4 to 6 eV, HSE06 missed 14 measured band gaps by 0.4 eV on average, nearly always too narrow, and 28 edges of absorption by as much, either way."]}, "run_times": {"this_property": ["HSE06 single point with band energies (16 atoms, 75 k-points, bands at 5 k-points): 17 s on 16 vCPUs (AMD EPYC).", "r²SCAN single point with independent-particle optics (16 atoms, 100 k-points, 50-point k-mesh for the optics, 110 bands, k·p interpolation between the k-points): 37 s on 4 vCPUs (AMD EPYC).", "r²SCAN single point with independent-particle optics (16 atoms, 100 k-points, 1 k-point for the optics, 32 empty bands): 10 s on 4 vCPUs (AMD EPYC).", "Together these used 7.7 vCPU-minutes."]}}